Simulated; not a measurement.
{"formula": "BaSnS3", "space_group": "Cmcm", "property": "Mössbauer parameters", "of": {"nucleus": "119Sn"}, "method": {"name": "r²SCAN+rVV10", "program": "dft", "known_error": "In our tests its isomer shifts missed 27 measured ones by 0.12 mm/s on average, and its splittings were typically a quarter off, and too large for tin(II)."}, "notes": ["The parameters are for atoms at rest. Velocities are for the γ ray of 23.87 keV. The splitting has the sign of eQVzz, for the excited level's tabulated quadrupole moment Q of −132 mb (Stone, IAEA, INDC(NDS)-0833, 2021).", "The isomer shift is against CaSnO₃ or SnO₂, from the density at the nucleus by a straight line that is fitted to the measured shifts of 27 sites. How well it ranks similar crystals hasn't been tested.", "Spin–orbit coupling is left out, which can move the gradients at and beside Sn. In our tests it moved some heavy elements' by next to nothing, and Bi's in Bi₂Se₃ by over half."], "caution": "The crystal's structure or ground state is in some doubt; see the notes after the results.", "values": {"sites": {"Sn": {"isomer_shift_mm_per_s": 1.17, "quadrupole_splitting_mm_per_s": -0.17, "Vzz_1e21_V_per_m2": 1.95, "asymmetry": 0.5, "Vzz_axis": "at 87° to its shortest bond (to S)"}}}, "structure": {"cell": {"a": 3.867, "b": 12.964, "c": 9.737}, "sites": [["Ba", "4c", 0, 0.2484, 0.25], ["Sn", "4a", 0, 0, 0], ["S", "4c", 0, 0.9379, 0.25], ["S", "8f", 0, 0.368, 0.539]], "relaxed_in": "r²SCAN+rVV10", "starting_structure": "a calculated one from the Alexandria database"}, "ground_state": {"method": "r²SCAN+rVV10", "program": "dft", "energy_above_hull_meV_per_atom": 80, "magnetic_order": "none"}, "notes_on_the_results": {"notes": ["By Löwdin's projections, Sn's valence shell holds 1.17 s and 1.94 p electrons, of which the p orbital along the axis of Vzz holds 0.65 electrons, and the two across it 0.65 each on average. These counts move charge from anions to cations, so they compare only between sites with like neighbours, and to about 0.03 electron. In our tests an imbalance of under 0.2 electron followed the gradient poorly. In a few test crystals an s electron was worth about +3.6 mm/s of shift, and a p electron −0.4.", "The remaining notes are on the crystal's structure and ground state.", "The crystal lies 80 meV per atom above another structure of this formula, one from the Materials Project in space group Pnma.", "In r²SCAN+rVV10, a gap as narrow as this crystal's is often half the real one, or less."]}, "run_times": {"this_property": ["r²SCAN+rVV10 single point with electric field gradients (10 atoms, 160 k-points): 19 s on 4 vCPUs (Intel Xeon).", "r²SCAN+rVV10 single point (10 atoms, 160 k-points): 36 s on 4 vCPUs (Intel Xeon).", "Together these used 3.7 vCPU-minutes."]}}